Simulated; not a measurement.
{"formula": "BaCu3InS4", "space_group": "Ama2", "property": "point defect", "of": {"defect": "In vacancy"}, "method": {"name": "HSE06 supercell at one k-point, with the atoms held where r²SCAN left them after a search in PBEsol, and corrected for its size", "program": "VASP 6.6.1, with our DFT code for the band gap and the permittivities, and pydefect 0.10.1 for the correction"}, "notes": ["The remaining notes are on the crystal's structure and ground state.", "r²SCAN puts Cu's and Ag's filled d levels too high, so such a compound's gap is typically 0.6 to 1.1 eV too narrow, and can close."], "caution": "Some of these results are doubtful; see the notes after them.", "structure": {"cell": {"a": 10.557, "b": 10.763, "c": 6.684}, "sites": [["Ba", "4a", 0, 0, 0], ["Cu", "4b", 0.25, 0.1126, 0.2976], ["Cu", "8c", 0.1234, 0.2136, 0.5879], ["In", "4b", 0.25, 0.3653, 0.0888], ["S", "4b", 0.25, 0.0754, 0.7508], ["S", "4b", 0.25, 0.4056, 0.7296], ["S", "8c", 0.0738, 0.248, 0.2547]], "relaxed_in": "r²SCAN", "starting_structure": "a calculated one from the Open Quantum Materials Database"}, "values": {"host_band_gap_eV": 2.03, "stable_charges": [0, -1, -2, -3], "transition_levels": [{"charges": "0/-1", "above_valence_band_eV": null, "below_conduction_band_eV": null}, {"charges": "-1/-2", "above_valence_band_eV": 0.53, "below_conduction_band_eV": 1.5}, {"charges": "-2/-3", "above_valence_band_eV": 1.35, "below_conduction_band_eV": 0.67}]}, "ground_state": {"method": "r²SCAN", "program": "our DFT code", "energy_above_hull_meV_per_atom": 12, "magnetic_order": "none"}, "notes_on_the_results": {"notes": ["Charges from +1 to −3 were calculated, in a supercell of 54 atoms whose images lie 10.6 Å apart. There, at one mean-value k-point, away from Γ, VASP relaxed 36 defect structures with PBEsol, and then, with r²SCAN, the best at each charge that the defect held. A relaxation stops, often at its first step in the second functional, once it is predicted to gain under 4 meV more in the first or 8 meV in the second, and that gain is counted. One that runs out of steps may have up to 50 meV left. The size correction (after Kumagai and Oba) uses a static permittivity taken as 12.3 to 13.5 by axis. In our DFT code's perturbation theory with r²SCAN a polar vibration is too near zero in frequency to fix the permittivity, and that vibration is taken as real and very soft.", "VASP then ran HSE06 on five of the defect's structures and on the perfect cell, with the atoms held. Those are the states that were stable in r²SCAN or might become so, and the hybrid hasn't tested any other charge. The valence-band top is the perfect cell's highest level, moved by r²SCAN's step from its k-point to the true top, and the gap of 2.0 eV is HSE06's by our DFT code.", "A carrier is widely spread in the hybrid. In so small a cell its exchange with itself and the size correction then make its level too deep, so that isn't settled. In our tests such acceptors came out 0.15 to 0.35 eV deeper than measured.", "As the Fermi level rises through the gap, the defect's charge goes from 0 to −1, then −2, then −3. (0/−1) isn't settled, and came out 0.12 eV above the valence-band top and 1.91 eV below the conduction-band bottom. (−1/−2) lies 0.53 eV above the valence-band top and 1.50 eV below the conduction-band bottom. (−2/−3) lies 1.35 eV above the valence-band top and 0.67 eV below the conduction-band bottom. No positive state was found to be stable in the gap.", "Counting from the valence-band top, the study from r²SCAN's energies, in the same gap, has (0/−1) not settled; (−1/−2) at 1.06 eV; (−2/−3) at 1.60 eV.", "At a charge of −3, one Cu atom nearby moves 3.2 Å, into the empty site, and then has 4 S at 2.33 to 2.45 Å. At a charge of −2, with one unpaired electron and 43% of the atoms' spin on one Cu, one Cu atom nearby moves 3.2 Å, into the empty site, and then has 4 S at 2.28 to 2.46 Å. At a charge of −1, with two unpaired electrons and 31% of the atoms' spin on one Cu and one S, one Cu atom nearby moves 3.2 Å, into the empty site, and then has 4 S at 2.25 to 2.45 Å. At a charge of 0, with one unpaired electron and 56% of the atoms' spin on three Cu and two S, one Cu atom nearby moves 3.3 Å, into the empty site, and then has 4 S at 2.27 to 2.37 Å.", "At a charge of 0 a carrier has a wide orbital, which in so small a cell gains up to 0.11 eV too much by exchange with itself, so it may be bound that much less.", "At a charge of −1 at least one starting structure didn't settle, or rearranged the whole cell, and is left out. At a charge of −1 or above, the vacancy's holes can bond the anions around it in many ways. So further starting structures brought those anions together, or moved one towards the empty site. The most promising new structures, if any, were also relaxed in r²SCAN, and count where it finds them clearly lower. A still lower one isn't ruled out.", "Each charge's spin was chosen at a k-point that splits degenerate levels, and in PBEsol unless another came close there, so a higher one may be the true one. At a charge of −3, −2, −1 and 0 it has in effect become Cu on In's site beside a vacancy of Cu. No barrier to that change was calculated, so a plain vacancy may persist, with other levels. Only the nearest neighbours are listed, so longer bonds may be left out.", "In r²SCAN another spin lay about as low at a charge of −1. The hybrid wasn't run with that spin, so such a charge may be more stable than it seems here."], "on_the_method": {"known_error": "This sort of defect wasn't checked systematically, but donors' levels deeper than 0.1 eV were 0.3 eV from measured ones on average, and anion vacancies' 0.5 eV."}}, "run_times": {"this_property": ["Our DFT code, r²SCAN single point (18 atoms, 32 k-points): 18 s on 4 vCPUs (AMD EPYC).", "Our DFT code, HSE06 single point with band energies (18 atoms, 63 k-points, bands at 1 k-point): 4.7 min on 16 vCPUs (AMD EPYC).", "Our DFT code, r²SCAN single point with band energies (18 atoms, 63 k-points, bands at 4 k-points): 22 s on 4 vCPUs (AMD EPYC).", "Our DFT code, r²SCAN DFPT Γ-point phonons, permittivity and Born charges with their ground state (18 atoms, 75 k-points, further k-points of its own for the field's response): 4.4 min on 16 vCPUs (AMD EPYC).", "Our DFT code, r²SCAN DFPT Γ-point phonons with their ground state (18 atoms, 256 k-points): 5.2 min on 16 vCPUs (AMD EPYC).", "pydefect, finite-size charge corrections, 51 runs: 1 to 6 s each on 4 vCPUs, summing to 2.2 min.", "Its runs, timed or not, include those on the perfect crystal, and the semilocal search for the defect's structures."]}}